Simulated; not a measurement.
{"formula": "Zr3Pd2CuZn3", "space_group": "P-62m", "property": "Bader charges", "method": {"name": "r²SCAN, with Bader's analysis of the density", "program": "our DFT code", "known_error": "In our tests on over 100 crystals, our DFT code's and VASP's mean charges of an element differed by 0.01 e in the median, and by about 0.3 e at most, in perchlorates, where our DFT code's match a calculation with all the electrons."}, "notes": ["A Bader charge is not an oxidation state: in a salt it's usually smaller, and in an alloy it also counts how the atoms share the space.", "Our own script averages the atoms' charges, and gives any maximum of the density on a bond between two like atoms of a non-metal or metalloid to those atoms.", "Electrons between the atoms, as in an electride, count as an atom's unless the density has a maximum there."], "structure": {"cell": {"a": 7.114, "c": 3.464}, "sites": [["Zr", "3f", 0.402, 0, 0], ["Pd", "2d", "1/3", "2/3", 0.5], ["Cu", "1a", 0, 0, 0], ["Zn", "3g", 0.7461, 0, 0.5]], "relaxed_in": "r²SCAN", "starting_structure": "a calculated one from the Alexandria database"}, "values": {"mean_charges_e": {"Zr": 1.62, "Pd": -1.63, "Cu": -0.73, "Zn": -0.3}, "mean_basin_volumes_Å3": {"Zr": 14.4, "Pd": 22.1, "Cu": 15.9, "Zn": 16.1}}, "ground_state": {"method": "r²SCAN", "program": "our DFT code", "energy_above_hull_meV_per_atom": 1, "magnetic_order": "none"}, "run_times": {"this_property": ["Our DFT code, r²SCAN single point with Bader charges (9 atoms, 686 k-points): 37 s on 4 vCPUs (AMD EPYC)."]}}